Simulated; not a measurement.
{"formula": "Ca4Sb2Te", "space_group": "I-42d", "property": "infrared spectrum", "method": {"name": "r²SCAN+rVV10, from the harmonic vibrations at Γ and the Born charges, with the response to a field in r²SCAN", "program": "dft", "known_error": "In our tests of r²SCAN on 200 measured infrared and Raman lines of 41 crystals, half of the frequencies were within 1.6% and nine in ten within 7%, soft ones worst, but no intensity was compared with a measurement."}, "notes": ["By symmetry, the optical modes are 4A1 + 5B1, seen in Raman spectra alone; 5B2 + 10E, seen in both Raman and infrared spectra; and 5A2, seen in neither.", "Only a few kinds of bond are examined in naming a mode's motion, so it may also stretch others.", "The lines are at their harmonic, transverse frequencies. Stability away from Γ wasn't calculated. Intensities are areas, averaged over directions and for a mole of the formula as it's written. A relative one has the largest as 100, and is null where symmetry forbids the line. Brackets give the direction of the field that is absorbed. Only the main shares of the kinetic energy are given.", "The values leave out spin–orbit coupling.", "The remaining notes are on the crystal's structure and ground state.", "The gap in r²SCAN+rVV10 is typically 20 to 30% too narrow, by our tests.", "With spin–orbit coupling a gap in r²SCAN+rVV10 is usually too narrow, so it needn't be nearer the real one than the gap without."], "caution": "Some of these results are doubtful; see the notes after them.", "values": {"infrared_active_lines": 15, "strongest_line_cm-1": 155, "its_intensity_km_per_mol": 785, "total_intensity_km_per_mol": 2193, "highest_polar_longitudinal_frequency_cm-1": 216, "lines": [{"frequency_cm-1": 75, "symmetry": "E (⊥ c)", "relative_intensity": 0, "raman_active": true, "kinetic_energy": "Te 56%, Sb 23%, Ca 21%"}, {"frequency_cm-1": 77, "symmetry": "B1", "relative_intensity": null, "raman_active": true, "kinetic_energy": "Te 89%", "motion": "stretches Ca–Te"}, {"frequency_cm-1": 78, "symmetry": "B2 (∥ c)", "relative_intensity": 4, "raman_active": true, "kinetic_energy": "Sb 48%, Te 37%, Ca 15%", "motion": "stretches Ca–Te"}, {"frequency_cm-1": 81, "symmetry": "A2", "relative_intensity": null, "raman_active": false, "kinetic_energy": "Sb 62%, Ca 38%"}, {"frequency_cm-1": 82, "symmetry": "E (⊥ c)", "relative_intensity": 0, "raman_active": true, "kinetic_energy": "Te 38%, Ca 31%, Sb 30%"}, {"frequency_cm-1": 89, "symmetry": "A1", "relative_intensity": null, "raman_active": true, "kinetic_energy": "Sb 99%"}, {"frequency_cm-1": 93, "symmetry": "B2 (∥ c)", "relative_intensity": 4, "raman_active": true, "kinetic_energy": "Ca 37%, Te 34%, Sb 29%"}, {"frequency_cm-1": 94, "symmetry": "E (⊥ c)", "relative_intensity": 0, "raman_active": true, "kinetic_energy": "Sb 47%, Ca 30%, Te 23%"}, {"frequency_cm-1": 96, "symmetry": "B1", "relative_intensity": null, "raman_active": true, "kinetic_energy": "Sb 83%"}, {"frequency_cm-1": 98, "symmetry": "A2", "relative_intensity": null, "raman_active": false, "kinetic_energy": "Sb 74%, Ca 26%"}, {"frequency_cm-1": 100, "symmetry": "E (⊥ c)", "relative_intensity": 10, "raman_active": true, "kinetic_energy": "Sb 73%, Ca 24%"}, {"frequency_cm-1": 133, "symmetry": "B2 (∥ c)", "relative_intensity": 1, "raman_active": true, "kinetic_energy": "Ca 65%, Sb 30%"}, {"frequency_cm-1": 133, "symmetry": "E (⊥ c)", "relative_intensity": 13, "raman_active": true, "kinetic_energy": "Ca 65%, Te 31%", "motion": "stretches Ca–Te"}, {"frequency_cm-1": 136, "symmetry": "A1", "relative_intensity": null, "raman_active": true, "kinetic_energy": "Ca 99%", "motion": "stretches Ca–Sb"}, {"frequency_cm-1": 139, "symmetry": "E (⊥ c)", "relative_intensity": 28, "raman_active": true, "kinetic_energy": "Ca 67%, Sb 19%"}, {"frequency_cm-1": 144, "symmetry": "A2", "relative_intensity": null, "raman_active": false, "kinetic_energy": "Ca 67%, Sb 33%", "motion": "stretches Ca–Sb"}, {"frequency_cm-1": 155, "symmetry": "E (⊥ c)", "relative_intensity": 100, "raman_active": true, "kinetic_energy": "Ca 69%, Sb 26%", "motion": "stretches Ca–Sb"}, {"frequency_cm-1": 160, "symmetry": "E (⊥ c)", "relative_intensity": 31, "raman_active": true, "kinetic_energy": "Ca 78%, Sb 17%", "motion": "stretches Ca–Sb"}, {"frequency_cm-1": 164, "symmetry": "B2 (∥ c)", "relative_intensity": 83, "raman_active": true, "kinetic_energy": "Ca 62%, Sb 38%", "motion": "stretches Ca–Sb"}, {"frequency_cm-1": 167, "symmetry": "B1", "relative_intensity": null, "raman_active": true, "kinetic_energy": "Ca 95%", "motion": "stretches Ca–Sb"}, {"frequency_cm-1": 172, "symmetry": "B2 (∥ c)", "relative_intensity": 3, "raman_active": true, "kinetic_energy": "Ca 90%", "motion": "stretches Ca–Sb"}, {"frequency_cm-1": 173, "symmetry": "B1", "relative_intensity": null, "raman_active": true, "kinetic_energy": "Ca 99%"}, {"frequency_cm-1": 176, "symmetry": "E (⊥ c)", "relative_intensity": 0, "raman_active": true, "kinetic_energy": "Ca 86%", "motion": "stretches Ca–Sb"}, {"frequency_cm-1": 176, "symmetry": "A2", "relative_intensity": null, "raman_active": false, "kinetic_energy": "Ca 72%, Sb 28%", "motion": "stretches Ca–Sb"}, {"frequency_cm-1": 189, "symmetry": "A1", "relative_intensity": null, "raman_active": true, "kinetic_energy": "Ca 100%", "motion": "stretches Ca–Sb"}, {"frequency_cm-1": 204, "symmetry": "A1", "relative_intensity": null, "raman_active": true, "kinetic_energy": "Ca 100%"}, {"frequency_cm-1": 205, "symmetry": "A2", "relative_intensity": null, "raman_active": false, "kinetic_energy": "Ca 97%", "motion": "stretches Ca–Te and Ca–Sb"}, {"frequency_cm-1": 206, "symmetry": "E (⊥ c)", "relative_intensity": 1, "raman_active": true, "kinetic_energy": "Ca 98%", "motion": "stretches Ca–Sb"}, {"frequency_cm-1": 216, "symmetry": "B1", "relative_intensity": null, "raman_active": true, "kinetic_energy": "Ca 100%", "motion": "stretches Ca–Sb"}]}, "structure": {"cell": {"a": 9.439, "c": 9.434}, "sites": [["Ca", "16e", 0.0753, 0.1745, 0.3075], ["Sb", "8d", 0.3686, 0.25, 0.125], ["Te", "4a", 0, 0, 0]], "relaxed_in": "r²SCAN+rVV10", "starting_structure": "a calculated one from the Alexandria database"}, "ground_state": {"method": "r²SCAN+rVV10", "program": "dft", "energy_above_hull_meV_per_atom": 0, "magnetic_order": "none"}, "notes_on_the_results": {"notes": ["The second strongest line, at 164 cm⁻¹, is 83% as strong as the strongest, so a small error could make them change places.", "The Born charges, as means over directions and each element's atoms, are 2.28 for Ca, −3.19 for Sb and −2.74 for Te."]}, "run_times": {"this_property": ["r²SCAN+rVV10 finite-difference Γ-point phonons with their ground state (14 atoms, 32 k-points): 65 s on 16 vCPUs (AMD EPYC).", "r²SCAN DFPT permittivity and Born charges with their ground state (14 atoms, 32 k-points, further k-points of its own for the field's response): 23 s on 16 vCPUs (AMD EPYC).", "Together these used 23 vCPU-minutes."]}}